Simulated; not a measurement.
{"formula": "Rb2Zn2Se2S", "space_group": "C2/m", "property": "effective masses", "method": {"name": "r²SCAN+rVV10 without spin–orbit coupling or phonons, as the bare bands' conductivity masses, averaged over each edge's carriers at 300 K", "program": "The DFT code and BoltzTraP2 26.3.1", "known_error": "In our tests against HSE06 with spin–orbit coupling, r²SCAN's mean masses were 8% off for the electrons of 12 semiconductors and 13% off for the holes of nine, which were mostly too light."}, "notes": ["A carrier's mass is the harmonic mean over directions.", "The distance to the next band is the least at one k-point, among the states within 0.1 eV of the edge.", "Values are capped at 50 mₑ. A heavier mass is only rough, and the interpolation's noise can make it far too light.", "The remaining notes are on the crystal's structure and ground state.", "The gap in r²SCAN+rVV10 is typically 20 to 30% too narrow, by our tests."], "structure": {"cell": {"a": 13.281, "b": 4.105, "c": 8.185, "beta": 122.28}, "sites": [["Rb", "4i", 0.4359, 0, 0.6604], ["Zn", "4i", 0.1889, 0, 0.0676], ["Se", "4i", 0.1932, 0, 0.7591], ["S", "2a", 0, 0, 0]], "relaxed_in": "r²SCAN+rVV10", "starting_structure": "a calculated one from the Alexandria database"}, "values": {"electron_mass_mₑ": 0.25, "electron_masses_by_direction_mₑ": {"along b": 0.22, "along a": 0.24, "normal to the ab plane": 0.31}, "electron_density_of_states_mass_mₑ": 0.25, "effective_density_of_conduction_states_at_300_K_per_cm3": 3.1e+18, "conduction_bottom_at": "Γ", "distance_to_the_next_conduction_band_eV": 0.93, "hole_mass_mₑ": 1.2, "hole_masses_by_direction_mₑ": {"along b": 0.46, "at 18° from the normal to the ab plane": 3.6, "at 18° from a": "over 50"}, "hole_density_of_states_mass_mₑ": 3.6, "effective_density_of_valence_states_at_300_K_per_cm3": 1.7e+20, "valence_top_at": "Γ", "distance_to_the_next_valence_band_eV": 0.28}, "ground_state": {"method": "r²SCAN+rVV10", "program": "dft", "energy_above_hull_meV_per_atom": 37, "magnetic_order": "none"}, "notes_on_the_results": {"notes": ["Holes, whose edge lies at Γ: 0.46 mₑ along b, 3.65 at 18° from the normal to the ab plane and 140 at 18° from a, with a harmonic mean of 1.22. Their density-of-states mass, with all bands and valleys, is 3.65 mₑ. At the edge's own wavevector, the next band lies 0.35 eV lower. Among the states within 0.1 eV of the edge, that vertical distance falls to about 0.28 eV."]}, "run_times": {"this_property": ["r²SCAN+rVV10 single point with band energies, 2 runs (7 atoms, 48 k-points): 5 s (bands at 1 k-point) and 17 s (bands at 85 k-points) on 4 vCPUs (Intel Xeon).", "r²SCAN+rVV10 single point with band energies, 4 runs (7 atoms, 48 k-points): from 4 s (bands at 254 k-points) to 11 s (bands at 320 k-points) on 16 vCPUs, summing to 34 s.", "BoltzTraP2, band interpolation and Boltzmann transport (7 atoms, 4 bands, 507 irreducible k-points): 6 s on 4 vCPUs (AMD EPYC).", "Together these used 11 vCPU-minutes."]}}